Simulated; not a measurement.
{"formula": "Ta2Ga2Al", "space_group": "C2/c", "property": "Bader charges", "method": {"name": "r²SCAN, with Bader's analysis of the density", "program": "our DFT code", "known_error": "In our tests on over 100 crystals, our DFT code's and VASP's mean charges of an element differed by 0.01 e in the median, and by about 0.3 e at most, in perchlorates, where our DFT code's match a calculation with all the electrons."}, "notes": ["A Bader charge is not an oxidation state: in a salt it's usually smaller, and in an alloy it also counts how the atoms share the space.", "Our own script averages the atoms' charges, and gives any maximum of the density on a bond between two like atoms of a non-metal or metalloid to those atoms.", "Electrons between the atoms, as in an electride, count as an atom's unless the density has a maximum there.", "The values leave out spin–orbit coupling."], "values": {"mean_charges_e": {"Ta": 0.61, "Ga": -1.09, "Al": 0.95}, "mean_basin_volumes_Å3": {"Ta": 17.0, "Ga": 17.5, "Al": 10.0}}, "structure": {"cell": {"a": 9.077, "b": 5.181, "c": 6.999, "beta": 106.61}, "sites": [["Ta", "8f", 0.1639, 0.1372, 0.1389], ["Ga", "8f", 0.1248, 0.363, 0.4825], ["Al", "4e", 0, 0.7442, 0.25]], "relaxed_in": "r²SCAN", "starting_structure": "a calculated one from the Alexandria database"}, "ground_state": {"method": "r²SCAN", "program": "our DFT code", "energy_above_hull_meV_per_atom": 80, "magnetic_order": "none"}, "run_times": {"this_property": ["Our DFT code, r²SCAN single point with Bader charges (10 atoms, 576 k-points): 16 s on 16 vCPUs (AMD EPYC)."]}}